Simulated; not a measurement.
{"formula": "Sb4(P2Se6)3", "space_group": "P2_1/c", "property": "point defect", "of": {"defect": "interstitial H"}, "method": {"name": "DD-RSH-CAM supercell at one k-point, with the atoms held where r²SCAN+rVV10 left them after a search in PBEsol, and corrected for its size", "program": "VASP 6.6.1, with our DFT code for the band gap and the permittivities, and pydefect 0.10.1 for the correction", "known_error": "This sort of defect wasn't checked systematically, but donors' levels deeper than 0.1 eV were 0.4 eV from measured ones on average, and anion vacancies' 0.2 eV."}, "notes": ["Charges from +1 to −1 were calculated, in a supercell of 112 atoms whose images lie 12.1 Å apart. There, at one mean-value k-point, away from Γ, VASP relaxed 14 defect structures with PBEsol, and then, with r²SCAN+rVV10, the best at each charge that the defect held. A relaxation stops, often at its first step in the second functional, once it is predicted to gain under 4 meV more in the first or 8 meV in the second, and that gain is counted. One that runs out of steps may have up to 50 meV left. The size correction (after Kumagai and Oba) uses a static permittivity of 13 to 50 by axis.", "VASP then ran DD-RSH-CAM on four of the defect's structures and on the perfect cell, with the atoms held. Those are the states that were stable in r²SCAN or might become so, and the hybrid hasn't tested any other charge. The valence-band top is the perfect cell's highest level, moved by r²SCAN's step from its k-point to the true top, and the gap of 2.2 eV is DD-RSH-CAM's by our DFT code. These values leave out spin–orbit coupling, which narrows the ground state's gap by 0.04 eV. DD-RSH-CAM's share of exact exchange falls from 100% at short range to 11% at long range, which is the inverse of the crystal's electronic permittivity, and is half way between at 0.4 Å.", "Only its likeliest places were calculated, so a lower one may have been missed. Only the nearest neighbours are listed, so longer bonds may be left out.", "The remaining notes are on the crystal's structure and ground state.", "The gap in r²SCAN+rVV10 is typically 20 to 30% too narrow, by our tests."], "structure": {"cell": {"a": 9.553, "b": 7.49, "c": 22.884, "beta": 113.64}, "sites": [["Sb", "4e", 0.0531, 0.0906, 0.343], ["Sb", "4e", 0.3896, 0.2129, 0.6422], ["P", "4e", 0.0752, 0.0704, 0.1439], ["P", "4e", 0.2472, 0.6491, 0.6856], ["P", "4e", 0.4229, 0.5477, 0.9513], ["Se", "4e", 0.1255, 0.1526, 0.0608], ["Se", "4e", 0.1483, 0.0537, 0.8811], ["Se", "4e", 0.1491, 0.2258, 0.7176], ["Se", "4e", 0.1578, 0.6498, 0.1077], ["Se", "4e", 0.1985, 0.5766, 0.9575], ["Se", "4e", 0.2242, 0.7487, 0.2698], ["Se", "4e", 0.4327, 0.1423, 0.3829], ["Se", "4e", 0.4739, 0.5356, 0.7025], ["Se", "4e", 0.4823, 0.1834, 0.053]], "relaxed_in": "r²SCAN+rVV10", "starting_structure": "a calculated one from the Materials Project"}, "values": {"host_band_gap_eV": 2.22, "stable_charges": [1, -1], "transition_levels": [{"charges": "+1/-1", "above_valence_band_eV": 1.43, "below_conduction_band_eV": 0.79}]}, "ground_state": {"method": "r²SCAN+rVV10", "program": "our DFT code", "energy_above_hull_meV_per_atom": 0, "magnetic_order": "none"}, "notes_on_the_results": {"notes": ["As the Fermi level rises through the gap, the defect's charge goes from +1 to −1. (+1/−1) lies 1.43 eV above the valence-band top and 0.79 eV below the conduction-band bottom. It takes more than one electron at once (negative U), and there the charge 0 lies 0.67 eV higher.", "Counting from the valence-band top, the study from r²SCAN+rVV10's energies, in HSE06's gap of 2.1 eV, has (+1/−1) at 1.26 eV. That puts (+1/−1) 0.81 eV below HSE06's conduction-band bottom.", "At a charge of +1, it has 1 Se at 1.52 Å. At a charge of −1, it has 1 Se at 1.46 Å, and one Se atom has moved 0.9 Å towards it."]}, "run_times": {"this_property": ["Our DFT code, r²SCAN DFPT permittivity and Born charges with their ground state (56 atoms, 12 k-points, 24-point k-mesh for the density and further k-points of its own for the field's response): 11 min on 16 vCPUs (AMD EPYC).", "Our DFT code, RPA@r²SCAN dielectric matrix at one q-point with its ground state (56 atoms, 2 k-points, 6,258 empty bands, 100 eV screening cutoff): 64 min on 16 vCPUs (AMD EPYC).", "Our DFT code, DD-RSH-CAM single point (56 atoms, 4 k-points): 10 min on 32 vCPUs (AMD EPYC).", "Our DFT code, DD-RSH-CAM's screened stand-in single point with band energies (56 atoms, 4 k-points, bands at 3 k-points): 2.7 h on 32 vCPUs (AMD EPYC).", "Our DFT code, r²SCAN single point, 2 runs (56 atoms): 18 s (9 k-points) and 47 s (32 k-points) on 16 vCPUs (AMD EPYC).", "Our DFT code, r²SCAN single point with band energies, 4 runs (56 atoms): from 33 s (18 k-points, bands at 4 k-points) to 1.9 min (9 k-points, bands at 32 k-points) on 16 vCPUs, summing to 4.7 min.", "Our DFT code, HSE06 single point with band energies (56 atoms, 4 k-points, bands at 3 k-points): 2.7 h on 32 vCPUs (AMD EPYC).", "Our DFT code, r²SCAN DFPT Γ-point phonons, permittivity and Born charges with their ground state (56 atoms, 12 k-points, 24-point k-mesh for the density and further k-points of its own for the field's response): 22 min on 16 vCPUs (AMD EPYC).", "Our DFT code, r²SCAN DFPT Γ-point phonons with their ground state (56 atoms, 40 k-points): 34 min on 16 vCPUs (AMD EPYC).", "pydefect, finite-size charge corrections, 34 runs: 2 to 8 s each on 4 vCPUs, summing to 2.3 min.", "Its runs, timed or not, include those on the perfect crystal, and the semilocal search for the defect's structures."]}}